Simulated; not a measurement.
{"formula": "TcH3C2O2Cl2", "space_group": "P-1", "property": "effective masses", "method": {"name": "r²SCAN+rVV10 without spin–orbit coupling or phonons, as the bare bands' conductivity masses, averaged over each edge's carriers at 300 K", "program": "The DFT code and BoltzTraP2 26.3.1", "known_error": "We have no test on magnets or on bands as narrow as its electrons' and holes', whose masses depend strongly on the functional, and whose real carriers often hop as small polarons."}, "notes": ["A carrier's mass is the harmonic mean over directions.", "The distance to the next band is the least at one k-point, among the states within 0.1 eV of the edge.", "The moments are held in their order, which a real crystal may have lost at 300 K. Another order, even of nearly the same energy, can halve or double a heavy mass.", "The remaining notes are on the crystal's structure and ground state.", "Without a U, the gap in r²SCAN+rVV10 of a compound with moments on an open d shell can be several times too narrow.", "r²SCAN+rVV10 can choose the wrong magnetic order, or give one to a crystal that really has none."], "caution": "Some of these results are doubtful; see the notes after them.", "structure": {"cell": {"a": 6.096, "b": 6.379, "c": 8.077, "alpha": 111.21, "beta": 97, "gamma": 108.58}, "sites": [["Tc", "2i", 0.1638, 0.0239, 0.4586], ["H", "2i", 0.2379, 0.7792, -0.031], ["H", "2i", 0.5219, 0.7583, 0.9555], ["H", "2i", 0.3416, 0.6225, 0.0777], ["C", "2i", 0.2158, 0.432, 0.7895], ["C", "2i", 0.3398, 0.6641, 0.9578], ["O", "2i", 0.0068, 0.6922, 0.2401], ["O", "2i", 0.3324, 0.3535, 0.6783], ["Cl", "2i", 0.135, 0.2025, 0.2613], ["Cl", "2i", 0.355, 0.8554, 0.6101]], "relaxed_in": "r²SCAN+rVV10", "starting_structure": "a measured one from the Crystallography Open Database"}, "values": {"electron_mass_mₑ": 33, "electron_masses_by_direction_mₑ": {"at 6° from b": 23, "at 15° from the normal to the ab plane": 39, "at 19° from a": 46}, "electron_density_of_states_mass_mₑ": 18, "effective_density_of_conduction_states_at_300_K_per_cm3": 1.9e+21, "distance_to_the_next_conduction_band_of_its_spin_eV": 0.0, "hole_mass_mₑ": 6.6, "hole_masses_by_direction_mₑ": {"at 12° from [01−1]": 3.9, "at 5° from [011]": 6.8, "at 5° from the normal to the bc plane": 20}, "hole_density_of_states_mass_mₑ": 7.4, "effective_density_of_valence_states_at_300_K_per_cm3": 5e+20, "distance_to_the_next_valence_band_of_its_spin_eV": 0.01}, "ground_state": {"method": "r²SCAN+rVV10", "program": "dft", "energy_above_hull_meV_per_atom": 75, "magnetic_order": "antiferromagnetic"}, "notes_on_the_results": {"notes": ["The gap of these bands, 1.63 eV, is well under HSE06's, 2.95, so their edges may be other states than the real ones, or have other shapes.", "The magnetic cell is twice as large as the crystal's primitive cell. That folds the bands, so the next band can be the same one, brought from another wavevector."]}, "run_times": {"this_property": ["r²SCAN+rVV10 single point with band energies, 6 runs (40 atoms, 80 k-points, spin-polarised): from 27 s (bands at 2 k-points) to 2.0 min (bands at 320 k-points) on 16 vCPUs (AMD EPYC), summing to 7.7 min.", "BoltzTraP2, band interpolation and Boltzmann transport (40 atoms, 12 bands, 453 irreducible k-points): 7 s on 4 vCPUs (AMD EPYC).", "Together these used 2.1 vCPU-hours."]}}